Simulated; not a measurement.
{"formula": "Te3Se", "space_group": "Cmmm", "property": "relaxed structure and formation energy", "method": {"name": "r²SCAN+rVV10", "program": "dft"}, "notes": ["A learned potential took the relaxation's first steps, and DFT finished it. No distortion of lower symmetry was looked for, except any that an order of spins or orbitals brings, so the crystal may be unstable against one.", "The values with spin–orbit coupling rest on a further run, with no atom moved. All the others leave it out.", "The hull is built from a list of measured and predicted phases of these elements, in the same method. Most of those were relaxed by a learned potential and then loosely by DFT, which in a few left the potential's cell as it was.", "The states at the Fermi level are averaged over about 0.1 eV.", "A label such as Te1 counts that element's sites, in the structure's order.", "The formation energy is relative to trigonal Te and trigonal Se."], "structure": {"cell": {"a": 6.132, "b": 8.737, "c": 4.372}, "sites": [["Te", "2a", 0, 0, 0], ["Te", "4j", 0, 0.2553, 0.5], ["Se", "2b", 0.5, 0, 0]], "relaxed_in": "r²SCAN+rVV10", "before_relaxation": {"source": "a calculated one from the Alexandria database", "space_group": "Cmmm", "cell": {"a": 6.203, "b": 8.749, "c": 4.428}, "sites": [["Te", "2a", 0, 0, 0], ["Te", "4j", 0, 0.2558, 0.5], ["Se", "2b", 0.5, 0, 0]]}}, "values": {"formation_energy_eV_per_atom": 0.093, "energy_above_hull_meV_per_atom": 107, "cohesive_energy_eV_per_atom": 2.46, "band_gap_eV": 0.0, "states_at_fermi_level_per_eV_per_atom": 0.57, "unenhanced_sommerfeld_coefficient_mJ_per_K2_per_mol_of_atoms": 1.35, "density_g_per_cm3": 6.55, "volume_Å3_per_atom": 29.28, "magnetic_order": "none", "formation_energy_with_spin_orbit_eV_per_atom": 0.089, "band_gap_with_spin_orbit_eV": 0.0, "states_at_fermi_level_with_spin_orbit_per_eV_per_atom": 0.57, "dimensions_of_bonding": 3, "is_polar": false, "nearest_neighbours_Å": {"Te–Se": 3.06}, "neighbours": {"Te1": "2 Se at 3.07 Å and 4 Te at 3.12 Å", "Te2": "2 Se at 3.06 Å and 4 Te (2 at 3.07 and 2 at 3.12 Å)", "Se": "6 Te (4 at 3.06 and 2 at 3.07 Å)"}, "lowest_mixture_of_other_formulas": [{"formula": "Te2Se", "space_group": "C2", "share_of_atoms": 0.75, "formation_energy_eV_per_atom": -0.019, "structure_is_from": "our own calculations"}, {"formula": "Te", "share_of_atoms": 0.25}], "energy_above_that_mixture_meV_per_atom": 107}, "notes_on_the_results": {"notes": ["Another structure of this formula, one from the Materials Project in space group P6_3/mmc, lies 140 meV per atom above the crystal.", "No lower state came from starting with parallel or opposed spins."], "on_the_method": {"known_error": "On compounds with a large volume per atom in our tests, it missed measured formation enthalpies by 0.06 eV per atom and volumes by 1.7% on average. Its competing phases and elements may have used any of our builds. Put on one zero, their energies agreed within 0.13 meV per atom in nine of ten, but about one magnetic run in fifty ended in another state."}}, "run_times": {"relaxation_and_ground_state": ["The learned potential PET-MAD, first guess at the structure, which DFT may not use (4 atoms): 15 s on 4 vCPUs (AMD EPYC).", "r²SCAN+rVV10 single point, 8 runs: from 6 s (4 atoms, 256 k-points, light settings) to 16 s (8 atoms, 128 k-points, spin-polarised, light settings) on 4 vCPUs, summing to 85 s.", "r²SCAN+rVV10 single point, 2 runs (8 atoms, 128 k-points, spin-polarised, light settings): 5 to 8 s each on 16 vCPUs (AMD EPYC).", "r²SCAN+rVV10 relaxation (4 atoms, 336 k-points, 12 steps): 32 s on 4 vCPUs (AMD EPYC).", "r²SCAN+rVV10 relaxation (4 atoms, 1,936 k-points, 6 steps): 18 s on 16 vCPUs (AMD EPYC).", "r²SCAN+rVV10 single point with band energies (4 atoms, 420 k-points, bands at 283 k-points): 7 s on 16 vCPUs (AMD EPYC).", "r²SCAN+rVV10 single point with density of states (4 atoms, 1,573 k-points): 11 s on 16 vCPUs (AMD EPYC).", "r²SCAN+rVV10+SOC single point with density of states (4 atoms, 1,573 k-points): 25 s on 16 vCPUs (AMD EPYC).", "Together these used 29 vCPU-minutes."]}}